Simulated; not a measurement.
{"formula": "SiO2", "space_group": "P4_12_12", "property": "core-level shift in X-ray photoemission", "of": {"line": "Si 2p", "reference": "silicon, in space group 227"}, "method": {"name": "r²SCAN without spin–orbit coupling, with a core electron taken out of one atom in a supercell of 48 atoms, and the valence electrons relaxed (ΔSCF). Our own script subtracts the reference crystal's result", "program": "VASP 6.6.1, with our DFT code and pydefect 0.10.1 for a charged supercell's images", "known_error": "In our tests on 16 lines of oxides with a gap, 11 shifts were 0.4 to 1.5 eV above the measured ones, by 1.1 on average, and the others, which were Ti's and those of the narrow-gap Bi₂O₂Se, were up to 0.8 below them."}, "notes": ["The hole leaves the supercell charged. The screening part includes a correction of +1.07 eV for its periodic images, with the electrons' permittivity of 2.2 that our DFT code gives in r²SCAN.", "Where Si is bonded to oxygen or fluorine, as here, its line is less sure than usual. In our tests on oxides, a second code's shifts differed from VASP's by 0.3 to 0.5 eV.", "Counted from the valence band's top, as the known error's measurements of such crystals are too, a shift tells as much of that top as of the atom's charge. Counted from the Fermi level, as most spectra are, the line would lie higher by up to that top's real distance from the conduction band. The top is r²SCAN's, whose error differs between kinds of state, so a small shift between two crystals with unlike tops may be the functional's.", "The reference is counted from its valence band's top, so the shift is higher than it would be from its Fermi level, by up to its gap. The reference's hole is corrected for its periodic images, and that is subtracted with it.", "A positive shift is a higher binding energy than the reference's. The initial-state part is from the level's depth in the ground state, and the screening part is positive where the hole is screened less well than in the reference. Satellites, vibrations and surfaces are left out.", "The level's depth is from the crystal's own cell, and the screening part from two runs of the supercell with the same settings, with the hole and without. There the hole's atom is a species of its own, and the others may have softer PAW files.", "The reference was calculated at its measured structure.", "The remaining notes are on the crystal's structure and ground state.", "A real form can lie above another if it is made at high pressure or temperature. DFT can also misrank two forms, as r²SCAN puts rutile above anatase, and hcp Co above bcc.", "The gap in r²SCAN is typically 20 to 30% too narrow, by our tests."], "caution": "The crystal's structure or ground state is in some doubt; see the notes after the results.", "structure": {"cell": {"a": 4.984, "c": 6.926}, "sites": [["Si", "4a", 0.1982, 0.1982, 0], ["O", "8b", 0.1081, 0.7616, 0.4309]], "relaxed_in": "r²SCAN", "starting_structure": "a measured one from the Crystallography Open Database"}, "values": {"binding_energy_from_the_valence_band_top_eV": 100.15, "binding_energy_shift_eV": 1.36, "initial_state_part_eV": -1.51, "screening_part_eV": 2.86, "counted_from": "the valence band's top", "reference_counted_from": "the valence band's top"}, "ground_state": {"method": "r²SCAN", "program": "our DFT code", "energy_above_hull_meV_per_atom": 7, "magnetic_order": "none"}, "notes_on_the_results": {"notes": ["The remaining notes are on the crystal's structure and ground state.", "The crystal lies 7 meV per atom above another structure of this formula, a measured one (COD 9005017) in space group P3_221."]}, "run_times": {"this_property": ["Our DFT code, r²SCAN DFPT permittivity and Born charges with their ground state (12 atoms, 64 k-points, 64-point k-mesh for the density and further k-points of its own for the field's response): 3 s on 16 vCPUs (AMD EPYC).", "Our DFT code, r²SCAN DFPT permittivity and Born charges with their ground state (2 atoms, 9×9×9 k-mesh, 9×9×9 k-mesh for the density and further k-points of its own for the field's response): 3 s on 4 vCPUs (AMD EPYC).", "pydefect, image-charge correction, 2 runs: 1 to 2 s each on 4 vCPUs.", "Its runs, timed or not, include those on its reference."]}}